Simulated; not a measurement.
{"material": "Pt(111) on Si-ended La₂SiO₅(010) (X1 oxyorthosilicate structure)", "family": "metal films on oxides and halides", "design": {"metal": "Pt(111)", "substrate": "La2SiO5(010):Si"}, "interface": "Pt(111) on Si-ended La₂SiO₅(010) (X1 oxyorthosilicate structure)", "metal_structure": "fcc", "model": "A clean film on a clean face, at 0 K. It is strained to a common cell with at least six of its atoms to a layer, and never to a smaller one or a multiple of that, even where the two lattices match, so it usually meets the face at many different sites. The work of adhesion is the work to part them, or twice the metal's surface energy if that is less. The contact angle follows from it by the Young–Dupré equation.", "method": "r²SCAN+rVV10 with PAW at 450 eV, in the DFT code. The learned potential PET-MAD searched for the face's reconstruction and the film's placing, and DFT relaxed the lowest that it found, with the ceramic's lower half held and the film's outer layers rigid. There is no dipole correction. Each material's crystal and surface energy, and an insulator's band edges, were calculated once beforehand, and aren't among this design's timed runs.", "check_against_measurements": {"summary": "The work of adhesion was compared with published wetting, mostly read at second hand (Harding 1970, Ogino 1973, Li 1992, Gladkikh 2015, and others). Nearly all is of liquid drops, whose works were divided by 0.78, the median ratio of the liquids' measured tensions to the calculated surface energies. On 46 pairs, changes were 0.73 J/m² off, against 0.84 for predicting none, but changes of substrate alone were no better than predicting none, and Fe, Co and Ni on silica came out about 1 J/m² too low. So the least change is supported only for a change of metal. A single contact angle, fitted to all pairs, does better, at 0.60. Pairs that reacted in the laboratory were left out, though some are allowed here, such as Ti on MgO. The angle was not scored, and the height and the barrier are unchecked. Three pairs that were found later, on Y₂O₃ and BaTiO₃, were missed by 0.4 to 0.6 J/m², and leave those figures nearly as they are. Only 16 of the listed crystals were compared, so the rest are unchecked, as are films of Sb, Bi and compounds.", "properties": {"work of adhesion": {"bar": "missed, with an error in a change of 0.73 J/m² where at most 0.45 was allowed, and 73% of signs right where 80% were needed", "least_change_taken_as_resolved": "0.8 J/m²"}}, "failed": {"a work of adhesion's change between two substrates": "an error in a change of 0.68 J/m², against a bar of 0.45 and 0.60 for predicting no change"}}, "known_limit": "The work to part is the strained film's, while the metal's surface energy is the unstrained one. The contact angle, the cap on the work of adhesion and any interface energy therefore mix the two, and may be biased where the strain changes the film's area by over 5%, as it does in this cell. The size of that bias wasn't calculated.", "warnings": ["This face's ending names its highest atoms, or an ionic crystal's highest cation, which needn't make up its whole outer plane."], "work_of_adhesion_J_per_m2": 1.03, "work_to_part_J_per_m2": 1.03, "work_to_part_before_sides_relax_J_per_m2": 1.33, "work_to_part_by_PET_MAD_J_per_m2": 0.59, "given_back_as_sides_relax_J_per_m2": {"film": 0.03, "ceramic": 0.28}, "contact_angle_degrees": 121, "metal_surface_energy_J_per_m2": 2.1, "ceramic_surface_energy_mean_of_both_faces_J_per_m2": 1.41, "first_layer_above_highest_ceramic_atom_angstrom": 2.04, "first_layer_to_nearest_ceramic_atom": {"Pt–La": {"least_angstrom": 3.07, "mean_angstrom": 3.92, "film_atoms": 10, "film_atoms_near_the_least": 1, "near_means_within_angstrom": 0.35}, "Pt–O": {"least_angstrom": 2.09, "mean_angstrom": 3.1, "film_atoms": 10, "film_atoms_near_the_least": 2, "near_means_within_angstrom": 0.35}, "Pt–Si": {"least_angstrom": 3.25, "mean_angstrom": 3.99, "film_atoms": 10, "film_atoms_near_the_least": 4, "near_means_within_angstrom": 0.35}}, "in_the_top_angstrom_of_a_cell_of_the_bare_face": "4 O and 1 Si", "area_angstrom2": 61.9, "film_principal_strains": [-0.03, -0.0435], "angle_as_laid_between_film_shortest_in_plane_bond_and_face_shortest_repeat_degrees": 19.3, "k_mesh": [4, 3, 1], "electron_barrier_with_HSE06_edges_eV": 3.19, "ceramic_HSE06_gap_on_its_mesh_eV": 6.28, "barrier_range_over_the_middle_atoms_eV": 0.53, "barrier_definition": "The bulk's HSE06 conduction edge, lined up on the electrostatic potential at the slab's middle atoms, less the slab's r²SCAN+rVV10 Fermi level. The range is the span of those atoms' line-ups. That span is between single sites of a thin, relaxed slab, and isn't the mean's error. In 173 test designs the innermost atoms alone moved the mean by at most about 0.25 eV.", "bulk_HSE06_and_r2SCAN_edges_seconds_on_16_CPUs": 377, "crystals": ["La₂SiO₅ is indexed in P21/c, with a = 9.288 Å, b = 7.463 Å, c = 7.031 Å, β = 108.5°, as DFT relaxed it. It started from the Materials Project's entry mp-5152, which PET-MAD relaxed first."], "structure_relaxed_by_PET_MAD": {"cell_angstrom": [[7.031, 0.0, 0.0], [-2.953, 8.806, 0.0], [0.0, 0.0, 34.471]], "elements": ["La", "O", "O", "La", "O", "O", "La", "O", "O", "La", "Si", "O", "O", "O", "O", "Si", "La", "O", "O", "La", "O", "O", "La", "O", "O", "La", "Si", "O", "O", "O", "O", "Si", "La", "O", "O", "La", "O", "O", "La", "O", "O", "La", "Si", "O", "O", "O", "O", "Si", "La", "O", "O", "La", "O", "O", "La", "O", "O", "La", "Si", "O", "O", "O", "O", "Si", "Pt", "Pt", "Pt", "Pt", "Pt", "Pt", "Pt", "Pt", "Pt", "Pt", "Pt", "Pt", "Pt", "Pt", "Pt", "Pt", "Pt", "Pt", "Pt", "Pt", "Pt", "Pt", "Pt", "Pt", "Pt", "Pt", "Pt", "Pt", "Pt", "Pt", "Pt", "Pt", "Pt", "Pt", "Pt", "Pt", "Pt", "Pt", "Pt", "Pt"], "positions_angstrom": [[0.23, 4.058, 5.5], [2.552, 3.244, 5.532], [-1.67, 5.214, 5.526], [2.354, 1.111, 5.811], [1.194, 8.275, 6.487], [0.144, 1.628, 5.527], [5.957, 1.136, 7.429], [1.504, 5.578, 7.096], [-0.82, 3.433, 7.473], [3.935, 4.529, 7.015], [1.456, 7.134, 7.601], [3.751, 1.999, 7.805], [1.385, 1.006, 8.055], [2.86, 7.541, 8.376], [0.318, 7.122, 8.813], [2.566, 1.809, 8.922], [0.106, 4.657, 9.191], [4.874, 5.478, 9.228], [2.184, 3.332, 9.354], [-1.948, 7.829, 9.542], [6.316, 0.836, 10.131], [2.873, 0.88, 10.206], [1.556, 7.848, 10.911], [-1.085, 3.371, 11.02], [1.389, 5.478, 11.103], [3.622, 4.504, 10.999], [6.129, 1.794, 11.424], [3.756, 7.014, 11.508], [-0.803, 7.628, 11.762], [4.873, 1.211, 12.289], [0.327, 1.808, 12.521], [-2.058, 7.032, 12.609], [0.471, 4.318, 12.993], [2.736, 3.405, 12.954], [5.171, 5.477, 13.044], [2.545, 1.033, 13.068], [1.176, 7.92, 13.84], [-2.314, 7.993, 13.867], [6.04, 1.092, 14.698], [1.81, 5.449, 14.762], [-0.747, 3.487, 14.862], [4.006, 4.24, 14.882], [1.503, 7.012, 15.126], [3.82, 1.764, 15.24], [1.347, 1.306, 15.328], [2.715, 7.698, 15.975], [0.277, 6.887, 16.208], [2.566, 1.76, 16.279], [0.318, 4.559, 16.91], [4.883, 5.334, 16.801], [2.52, 3.253, 16.884], [-1.942, 7.572, 16.292], [-0.917, 1.279, 17.26], [2.619, 0.592, 17.445], [1.976, 7.985, 18.481], [-0.966, 3.57, 18.636], [1.96, 5.688, 18.3], [3.748, 4.443, 18.835], [-0.641, 1.993, 18.69], [4.699, 8.031, 18.57], [-0.0, 8.761, 19.794], [5.48, 1.156, 19.734], [0.979, 1.828, 19.084], [1.705, 0.38, 18.891], [1.557, 4.619, 21.802], [-0.968, 3.763, 21.873], [3.536, 2.881, 21.775], [-0.45, 6.348, 21.878], [4.066, 5.498, 21.696], [0.058, 8.991, 21.879], [-2.461, 8.099, 21.882], [2.075, 7.221, 21.794], [-1.92, 10.809, 21.909], [2.598, 9.919, 21.831], [2.646, 3.824, 24.291], [0.128, 2.949, 24.324], [4.646, 2.063, 24.25], [0.642, 5.584, 24.306], [-1.883, 4.711, 24.296], [1.144, 8.224, 24.271], [-1.375, 7.342, 24.329], [3.149, 6.469, 24.289], [-0.819, 9.978, 24.272], [-3.374, 9.122, 24.254], [3.745, 3.067, 26.705], [1.227, 2.187, 26.705], [-1.29, 1.306, 26.705], [1.748, 4.829, 26.705], [-0.769, 3.948, 26.705], [2.268, 7.47, 26.705], [-0.249, 6.59, 26.705], [-2.766, 5.709, 26.705], [0.272, 9.232, 26.705], [-2.246, 8.351, 26.705], [0.735, 3.654, 28.971], [-1.782, 2.774, 28.971], [2.732, 1.893, 28.971], [-1.262, 5.416, 28.971], [3.253, 4.535, 28.971], [-0.741, 8.057, 28.971], [-3.258, 7.177, 28.971], [1.256, 6.296, 28.971], [-2.738, 9.819, 28.971], [1.776, 8.938, 28.971]]}, "structure_relaxed_by_DFT": {"cell_angstrom": [[7.031, 0.0, 0.0], [-2.953, 8.806, 0.0], [0.0, 0.0, 34.471]], "elements": ["La", "O", "O", "La", "O", "O", "La", "O", "O", "La", "Si", "O", "O", "O", "O", "Si", "La", "O", "O", "La", "O", "O", "La", "O", "O", "La", "Si", "O", "O", "O", "O", "Si", "La", "O", "O", "La", "O", "O", "La", "O", "O", "La", "Si", "O", "O", "O", "O", "Si", "La", "O", "O", "La", "O", "O", "La", "O", "O", "La", "Si", "O", "O", "O", "O", "Si", "Pt", "Pt", "Pt", "Pt", "Pt", "Pt", "Pt", "Pt", "Pt", "Pt", "Pt", "Pt", "Pt", "Pt", "Pt", "Pt", "Pt", "Pt", "Pt", "Pt", "Pt", "Pt", "Pt", "Pt", "Pt", "Pt", "Pt", "Pt", "Pt", "Pt", "Pt", "Pt", "Pt", "Pt", "Pt", "Pt", "Pt", "Pt", "Pt", "Pt"], "positions_angstrom": [[0.23, 4.058, 5.5], [2.552, 3.244, 5.532], [-1.67, 5.214, 5.526], [2.354, 1.111, 5.811], [1.194, 8.275, 6.487], [0.144, 1.628, 5.527], [5.957, 1.136, 7.429], [1.504, 5.578, 7.096], [-0.82, 3.433, 7.473], [3.935, 4.529, 7.015], [1.456, 7.134, 7.601], [3.751, 1.999, 7.805], [1.385, 1.006, 8.055], [2.86, 7.541, 8.376], [0.318, 7.122, 8.813], [2.566, 1.809, 8.922], [0.106, 4.657, 9.191], [4.874, 5.478, 9.228], [2.184, 3.332, 9.354], [-1.948, 7.829, 9.542], [6.316, 0.836, 10.131], [2.873, 0.88, 10.206], [1.556, 7.848, 10.911], [-1.085, 3.371, 11.02], [1.389, 5.478, 11.103], [3.622, 4.504, 10.999], [6.129, 1.794, 11.424], [3.756, 7.014, 11.508], [-0.803, 7.628, 11.762], [4.873, 1.211, 12.289], [0.327, 1.808, 12.521], [-2.058, 7.032, 12.609], [0.466, 4.315, 12.974], [2.735, 3.411, 12.949], [5.17, 5.481, 13.068], [2.54, 1.029, 13.058], [1.175, 7.91, 13.814], [-2.3, 8.008, 13.865], [6.033, 1.095, 14.669], [1.802, 5.432, 14.762], [-0.752, 3.498, 14.875], [3.998, 4.227, 14.876], [1.501, 7.006, 15.099], [3.81, 1.764, 15.248], [1.332, 1.309, 15.327], [2.719, 7.699, 15.942], [0.286, 6.893, 16.198], [2.551, 1.757, 16.28], [0.311, 4.557, 16.9], [4.902, 5.334, 16.803], [2.504, 3.241, 16.917], [-1.928, 7.573, 16.25], [-0.927, 1.279, 17.25], [2.593, 0.574, 17.439], [1.932, 8.011, 18.4], [-0.958, 3.551, 18.667], [1.971, 5.714, 18.268], [3.768, 4.51, 18.802], [-0.655, 1.97, 18.688], [4.673, 7.991, 18.545], [-0.022, 8.715, 19.768], [5.454, 1.122, 19.714], [0.954, 1.777, 19.114], [1.679, 0.335, 18.875], [1.529, 4.583, 21.778], [-0.992, 3.72, 21.834], [3.504, 2.837, 21.782], [-0.478, 6.309, 21.843], [4.038, 5.46, 21.708], [0.031, 8.95, 21.848], [-2.487, 8.063, 21.844], [2.051, 7.185, 21.786], [-1.943, 10.766, 21.868], [2.572, 9.882, 21.809], [2.634, 3.814, 24.243], [0.117, 2.935, 24.259], [4.636, 2.052, 24.209], [0.635, 5.577, 24.243], [-1.893, 4.696, 24.236], [1.147, 8.216, 24.217], [-1.374, 7.329, 24.264], [3.148, 6.454, 24.253], [-0.832, 9.969, 24.228], [-3.372, 9.104, 24.215], [3.751, 3.083, 26.632], [1.234, 2.203, 26.632], [-1.283, 1.322, 26.632], [1.754, 4.844, 26.632], [-0.763, 3.964, 26.632], [2.275, 7.486, 26.632], [-0.242, 6.606, 26.632], [-2.76, 5.725, 26.632], [0.278, 9.247, 26.632], [-2.239, 8.367, 26.632], [0.742, 3.67, 28.899], [-1.776, 2.79, 28.899], [2.738, 1.909, 28.899], [-1.255, 5.432, 28.899], [3.259, 4.551, 28.899], [-0.735, 8.073, 28.899], [-3.252, 7.193, 28.899], [1.262, 6.312, 28.899], [-2.731, 9.834, 28.899], [1.783, 8.954, 28.899]]}, "run_times": ["search of a film's placings with PET-MAD (104 atoms): 134 s on 16 vCPUs (AMD EPYC).", "r²SCAN+rVV10 relaxation of a slab, 5 runs (40 to 104 atoms): 87 to 604 s each on 16 vCPUs (AMD EPYC, Intel Xeon).", "r²SCAN+rVV10 levels of a slab (104 atoms): 97 s on 16 vCPUs (AMD EPYC)."]}